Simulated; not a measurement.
{"series": "Selective deposition: Ru(PhEt)(Et-chd) [(1-ethyl-1,4-cyclohexadiene)(ethylbenzene)ruthenium], after each inhibitor, on two surfaces. The first is bare Ru(0001), and the second is methylated amorphous SiO₂ (a model of SiOCH), with 2.8 Si–CH₃ and 1.4 OH per nm²", "what_changes": "the inhibitor", "about": "These values are gathered from the members' own records, and the series may have further members that aren't given here. A pair of members is compared in the methods that have both. The methods disagree on it if two put it in opposite orders, each by more than any stated margin, and it's otherwise too close to tell if one is within that margin. Signs are counted likewise. A percentage is null where the mean size is within the margin. Agreement between methods doesn't show that they're right.", "quantities": [{"quantity": "the inhibitor's binding energy on the first clean surface less that on the second, in eV, which is negative where the first binds it more strongly", "methods_and_checks": ["Plane-wave PAW DFT, on periodic slabs. Learned potentials quenched any glass and proposed the poses and paths, and r²SCAN+rVV10 refined the lowest, so it gives the structures, bond lengths and charges. The other functionals' energies are single points on those structures, with hybrids only where the slab has a gap. A lower pose or path may exist, and only a few sorts of first reaction were searched. This method's transition states missed our check against measurements: r²SCAN+rVV10 put 18 of 19, mostly of small molecules on silicon and metals, lower against the gas than experiments do, and was off by 0.38 eV on average (76% of their mean size, or 3.7 decades in a rate at 250 °C), and rev-vdW-DF2 by 0.30 eV (59%). A second check judged r²SCAN+rVV10's mean errors by pass marks that we fixed beforehand. Its measurements are mostly of small molecules, and its desorptions mostly of weakly bound ones, near 200 K. The 55 free-energy barriers to desorption from metals were 22% off, mostly too high, which passes, but is no better than guessing one value for all (rev-vdW-DF2 was 30% off, mostly too low, and misses). Without Au and Ag r²SCAN+rVV10's error is 32%, which would miss. The 31 on bare oxides and graphite were 18% off, which passes (rev-vdW-DF2 was 29% off, and misses). The 20 prefactors of desorption were 1.5 decades off, mostly too high, which only just passes, but is no better than guessing one value for all. The 16 free-energy barriers to a first reaction on metals were 26% off, mostly too low, which misses (rev-vdW-DF2 was 26% off, mostly too low, and misses). The 14 free-energy barriers to a layer's decomposition on metals were 51% off, mostly too high, which misses, and is no better than guessing one value for all (rev-vdW-DF2 was 50% off, and misses). The worst was four times too high, in a perfect layer that left its fragments no free site, and 3 more layers gave no value. The 10 chances that a precursor reacts at a collision were 4.2 decades off, too high in 8, which misses, and is no better than guessing one value for all (rev-vdW-DF2 was 4.0 decades off, too high in 8, and misses). About half of those references are our estimates from the dose that saturates a face, whereas the calculation is for its best site. The 12 chances that H₂ or CH₄ reacts at a collision with a metal were 1.6 decades off, too high in 12, which passes (rev-vdW-DF2 was 1.0 decades off, too high in 10, and passes). The 43 full layers' densities were 27% off, which misses. On metals the outcome was right for 42 of 43 molecules that react on heating, and 18 of 27 that leave whole, which misses. Another 5 of its slowest cases hadn't ended. No rate was checked for a precursor of Mo, Ru or Hf, on a native oxide, or for any precursor on a layer. These are calculated steps on ideal slabs, and no forecast of whether or where a film grows, even where the methods agree. A rule that we built on such steps called 22 of 50 published cases of selective deposition rightly (44%), where always saying “no selectivity” gets 25."], "members": [{"member": "AcOH [acetic acid]", "note": "Its binding on SiOCH has these doubts. The search for poses also met a reacted state (AcOH → C₂H₄O₂(CH₃)*, with what it took from the face in brackets) at about -1.0 eV in r²SCAN+rVV10, below the bound molecule and every product on the surface that is given. No path to it is given, so the molecule may be held more firmly than these values and rates suggest.", "r²SCAN+rVV10": -0.26, "rev-vdW-DF2": -0.13, "optB88-vdW": 0.0}, {"member": "BuPO₃H₂ [butylphosphonic acid]", "r²SCAN+rVV10": -0.49, "rev-vdW-DF2": -0.27, "optB88-vdW": -0.15}, {"member": "BuSH [butanethiol]", "r²SCAN+rVV10": -1.33, "rev-vdW-DF2": -1.02, "optB88-vdW": -0.75}, {"member": "EtOH [ethanol]", "r²SCAN+rVV10": -0.23, "rev-vdW-DF2": -0.09, "optB88-vdW": 0.01}, {"member": "Hacac [acetylacetone (enol)]", "r²SCAN+rVV10": -1.32, "rev-vdW-DF2": -0.88, "optB88-vdW": -0.51}, {"member": "Si(nPr)(OMe)₃ [trimethoxy(propyl)silane]", "r²SCAN+rVV10": -0.86, "rev-vdW-DF2": -0.5, "optB88-vdW": -0.31}, {"member": "SiMe₂(NMe₂)₂ [bis(dimethylamino)dimethylsilane]", "r²SCAN+rVV10": -1.16, "rev-vdW-DF2": -0.76, "optB88-vdW": -0.56}, {"member": "SiMe₃(NMe₂) [(dimethylamino)trimethylsilane]", "r²SCAN+rVV10": -0.61, "rev-vdW-DF2": -0.31, "optB88-vdW": -0.17}, {"member": "aniline", "r²SCAN+rVV10": -2.55, "rev-vdW-DF2": -2.12, "optB88-vdW": -1.62}, {"member": "butanal", "r²SCAN+rVV10": -0.83, "rev-vdW-DF2": -0.56, "optB88-vdW": -0.28}, {"member": "hexyne [3-hexyne]", "r²SCAN+rVV10": -2.81, "rev-vdW-DF2": -2.48, "optB88-vdW": -2.1}, {"member": "pyridine", "r²SCAN+rVV10": -1.95, "rev-vdW-DF2": -1.58, "optB88-vdW": -1.16}], "agreement": {"margin": 0.05, "all methods": {"on_each_member's_sign": {"agree": 10, "disagree": 0, "too_close_to_tell": 2}, "on_each_pair's_order": {"agree": 61, "disagree": 0, "too_close_to_tell": 5}}, "rev-vdW-DF2 against r²SCAN+rVV10": {"on_each_member's_sign": {"agree": 12, "disagree": 0}, "on_each_pair's_order": {"agree": 62, "disagree": 0, "too_close_to_tell": 4}, "mean_difference": 0.308, "mean_absolute_difference_as_percent_of_the_mean_size": 25.7, "mean_absolute_difference_in_changes_between_members_as_percent_of_their_mean_size": 12.4}, "optB88-vdW against r²SCAN+rVV10": {"on_each_member's_sign": {"agree": 10, "disagree": 0, "too_close_to_tell": 2}, "on_each_pair's_order": {"agree": 61, "disagree": 0, "too_close_to_tell": 5}, "mean_difference": 0.567, "mean_absolute_difference_as_percent_of_the_mean_size": 47.2, "mean_absolute_difference_in_changes_between_members_as_percent_of_their_mean_size": 26.7}}}]}